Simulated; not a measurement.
{"formula": "Ni2RuRh", "space_group": "I-4m2", "property": "plasma frequency and Fermi velocity", "method": {"name": "r²SCAN", "program": "The DFT code and BoltzTraP2 26.3.1", "known_error": "In our tests on 28 metals, its plasma frequencies missed the measured ones by 13% in the median and were mostly too high, most of all in the magnets Fe and FeSn, at 1.7 and 2.6 times the measured."}, "notes": ["BoltzTraP2 interpolated the bands from 330 irreducible k-points. The sums over the Fermi surface are at 300 K, without spin–orbit coupling. The plasma frequency is Drude's, unscreened. All electrons are taken to have one mean free path λ, which isn't calculated. Correlations that make electrons heavier are left out."], "values": {"plasma_frequency_eV": 5.65, "rms_fermi_velocity_1e5_m_per_s": 3.92, "resistivity_times_mean_free_path_1e-16_ohm_m2": 6.44, "lowest_plasma_frequency_eV": 3.34, "highest_plasma_frequency_eV": 6.51, "resistivity_times_mean_free_path_along_best_axis_1e-16_ohm_m2": 5.05, "resistivity_times_mean_free_path_along_worst_axis_1e-16_ohm_m2": 14.3}, "structure": {"cell": {"a": 3.594, "c": 7.464}, "sites": [["Ni", "2a", 0, 0, 0], ["Ni", "2c", 0, 0.5, 0.25], ["Ru", "2b", 0, 0, 0.5], ["Rh", "2d", 0, 0.5, 0.75]], "relaxed_in": "r²SCAN", "starting_structure": "a calculated one from the Alexandria database"}, "ground_state": {"method": "r²SCAN", "program": "dft", "energy_above_hull_meV_per_atom": 74, "magnetic_order": "none"}, "notes_on_the_results": {"notes": ["The plasma frequency is 6.51 eV in the ab plane and 3.34 along c, with a root mean square of 5.65. On their own k-mesh, these sums have 0.96 states per eV and atom at the Fermi level.", "The resistivity times λ is 5.05 × 10⁻¹⁶ Ω m² in the ab plane and 14.3 along c, with a harmonic mean of 6.44."]}, "run_times": {"this_property": ["r²SCAN single point with band energies, 3 runs (4 atoms, 972 k-points): from 20 s (bands at 153 k-points) to 30 s (bands at 320 k-points) on 4 vCPUs (Intel Xeon), summing to 79 s.", "BoltzTraP2, band interpolation and Boltzmann transport, 2 runs (4 atoms, 6 bands): 4 s (153 irreducible k-points) and 4 s (330 irreducible k-points) on 4 vCPUs (AMD EPYC).", "Together these used 5.8 vCPU-minutes."]}}